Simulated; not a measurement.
{"formula": "CdZn3Se4", "space_group": "Amm2", "property": "point defect", "of": {"defect": "Cr on Zn's site", "site": ["Zn", "4e", 0.5, 0.2486, 0.2477]}, "method": {"name": "HSE06 supercell at one k-point, with the atoms held where r²SCAN+rVV10 left them after a search in PBEsol, and corrected for its size", "program": "VASP 6.6.1, with our DFT code for the band gap and the permittivities, and pydefect 0.10.1 for the correction", "known_error": "Twelve levels of V to Ni in five semiconductors, none an oxide or halide, lay 0.2 eV too near the valence band on average and up to 0.75."}, "notes": ["Charges from +4 to −2 were calculated, in a supercell of 48 atoms whose images lie 10.8 Å apart. There, at one mean-value k-point, away from Γ, VASP relaxed 39 defect structures with PBEsol, and then, with r²SCAN+rVV10, the best at each charge that the defect held. A relaxation stops, often at its first step in the second functional, once it is predicted to gain under 4 meV more in the first or 8 meV in the second, and that gain is counted. One that runs out of steps may have up to 50 meV left. The size correction (after Kumagai and Oba) uses a static permittivity of 9.6 to 9.7 by axis. Of two sites it is on the one that is lowest at a charge of +4, by 0.37 eV in PBEsol. Its other charges were started only there, and on another site its levels may differ.", "VASP then ran HSE06 on five of the defect's structures and on the perfect cell, with the atoms held. Those are the states that were stable in r²SCAN or might become so, with any other spin that lay lowest in PBEsol but that neither of the two could hold, and the hybrid hasn't tested any other charge. The valence-band top is the perfect cell's highest level, moved by r²SCAN's step from its k-point to the true top, and the gap of 2.0 eV is HSE06's by our DFT code.", "Where Cr has a partly filled d or f shell, its levels are less sure, since its structures and spins come from semilocal functionals, and a hybrid too can misplace such a shell.", "Only the nearest neighbours are listed, so longer bonds may be left out.", "The remaining notes are on the crystal's structure and ground state.", "The gap in r²SCAN+rVV10 is typically 20 to 30% too narrow, by our tests."], "caution": "The crystal's structure or ground state is in some doubt; see the notes after the results.", "values": {"host_band_gap_eV": 2.03, "stable_charges": [1, 0], "transition_levels": [{"charges": "+1/0", "above_valence_band_eV": 0.34, "below_conduction_band_eV": 1.69}]}, "structure": {"cell": {"a": 4.057, "b": 8.147, "c": 11.548}, "sites": [["Cd", "2a", 0, 0, 0], ["Zn", "2a", 0, 0, 0.4969], ["Zn", "4e", 0.5, 0.2486, 0.2477], ["Se", "2b", 0.5, 0, 0.3722], ["Se", "2b", 0.5, 0, 0.8606], ["Se", "4d", 0, 0.2381, 0.6284]], "relaxed_in": "r²SCAN+rVV10", "starting_structure": "a calculated one from the Materials Project"}, "ground_state": {"method": "r²SCAN+rVV10", "program": "our DFT code", "energy_above_hull_meV_per_atom": 19, "magnetic_order": "none"}, "notes_on_the_results": {"notes": ["As the Fermi level rises through the gap, the defect's charge goes from +1 to 0. (+1/0) lies 0.34 eV above the valence-band top and 1.69 eV below the conduction-band bottom. No negative state was found to be stable in the gap (though the crossing (0/−1) lies only 0.06 eV inside the conduction band).", "Counting from the valence-band top, the study from r²SCAN+rVV10's energies, in the same gap, has (+1/0) at 0.65 eV; (0/−1) at 1.92 eV.", "At a charge of +1, with three unpaired electrons and 89% of the atoms' spin on one Cr, it has 4 Se at 2.40 to 2.50 Å, where Zn had 4 Se at 2.43 to 2.48 Å. At a charge of 0, with four unpaired electrons and 96% of the atoms' spin on one Cr, it has 4 Se at 2.47 to 2.57 Å, where Zn had 4 Se at 2.43 to 2.48 Å.", "In HSE06 some of the charge is in a band at a charge of +4, so that state is left out.", "The remaining notes are on the crystal's structure and ground state.", "Another structure of this formula, one from the Materials Project in space group P-43m, lies 6 meV per atom below the crystal."]}, "run_times": {"this_property": ["Our DFT code, r²SCAN single point, 2 runs (8 atoms): 9 s (54 k-points) and 20 s (224 k-points) on 4 vCPUs (AMD EPYC).", "Our DFT code, r²SCAN single point with band energies, 2 runs (8 atoms, 54 k-points): 8 s (bands at 4 k-points) and 14 s (bands at 76 k-points) on 4 vCPUs (AMD EPYC).", "Our DFT code, HSE06 single point (8 atoms, 54 k-points): 24 s on 16 vCPUs (AMD EPYC).", "Our DFT code, r²SCAN single point with band energies (8 atoms, 96 k-points, bands at 4 k-points): 11 s on 4 vCPUs (Intel Xeon).", "Our DFT code, r²SCAN DFPT Γ-point phonons, permittivity and Born charges with their ground state (8 atoms, 80 k-points, 539-point k-mesh for the density and further k-points of its own for the field's response): 2.6 min on 16 vCPUs (Intel Xeon).", "pydefect, finite-size charge corrections, 43 runs: 2 to 4 s each on 4 vCPUs, summing to 1.7 min.", "Its runs, timed or not, include those on the perfect crystal, and the semilocal search for the defect's structures."]}}